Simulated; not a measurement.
{"formula": "BaCr6S8", "space_group": "R-3", "property": "refractive index and optical absorption", "method": {"name": "r²SCAN by independent particles, moved to HSE06's gap, without excitons, local fields, phonons or spin–orbit coupling", "program": "dft", "known_error": "Our tests don't cover a spectrum that fails its checks."}, "notes": ["HSE06 can open a false gap in a magnetic chalcogenide, pnictide or intermetallic compound of V, Cr, Fe, Co or Ni that is really a metal, or make a real gap far too wide: in one of our tests three times the measured one.", "The remaining notes are on the crystal's structure and ground state.", "r²SCAN can choose the wrong magnetic order, or give one to a crystal that really has none.", "r²SCAN puts the magnetic metals Cr, Fe and Co too low in energy beside many of their compounds, so this crystal's energy above the hull may be too high."], "caution": "Some of these results are doubtful; see the notes after them.", "structure": {"cell": {"a": 9.369, "c": 11.581}, "sites": [["Ba", "3a", 0, 0, 0], ["Cr", "18f", 0.0158, 0.1919, 0.3963], ["S", "6c", 0, 0, 0.2623], ["S", "18f", 0.0278, 0.3073, 0.584]], "relaxed_in": "r²SCAN", "starting_structure": "a calculated one from the Alexandria database"}, "values": {"refractive_index_at_589_nm": null, "onset_of_direct_absorption_at_1_per_μm_eV": null}, "ground_state": {"method": "r²SCAN", "program": "dft", "energy_above_hull_meV_per_atom": 16, "magnetic_order": "antiferromagnetic"}, "notes_on_the_results": {"notes": ["The unshifted direct gap is under 0.15 eV. The dipoles grow as one over that gap, and a shift doesn't shrink them, so the absorption near the edge can be far too high. So none of the figures in these notes is given as a value.", "Optical spectrum by independent particles, in the DFT code with r²SCAN, without excitons, local fields, phonons or spin–orbit coupling. Every transition is moved up by 0.64 eV, which makes the least direct gap 0.74 eV, as in HSE06. The band gap in HSE06 is 0.71 eV, and without phonons nothing is absorbed between the two.", "The transition across r²SCAN's least direct gap is forbidden or nearly so: its Kane energy 2|p|²/m is under 0.01 eV. No transition at that point up to 3.0 eV higher has a mean Kane energy of 1 eV.", "Averaged over polarisations, absorption reaches 1 per μm (10⁴ cm⁻¹) at 0.86 eV, which is 0.14 eV above the band gap of 0.71 eV, and 10 per μm at 1.05 eV. At 589 nm (2.10 eV) it is 21 per μm.", "Some polarisation reaches 1 per μm at 0.75 eV, and at 0.94 eV all of them do, a spread of 0.19 eV. By axis, it is first reached at 0.85 eV across c and 0.86 eV along c. In between, the strongest absorption falls back to 1.3 per μm, at 0.82 eV.", "Up to 8 eV, the mean ε₂, smoothed by 0.1 eV, has peaks of 9.6 at 1.1 eV, 6.8 at 1.8 eV, 7.4 at 3.0 eV and 7.6 at 3.9 eV.", "With the ions held, the mean permittivity is 11.34 in the static limit, for a long-wave index of 3.37 and a birefringence of 0.689. At 589 nm the mean refractive index is 2.87 (2.90 across c and 2.81 along c), with a birefringence of 0.773. That photon's energy lies above the direct gap, so the index there is the real part of a complex one, and can change fast with the wavelength. The mean index rises by 0.1423 from 656 to 486 nm, for an Abbe number of 13.1, which doesn't count, since the crystal absorbs at or near those wavelengths.", "Sunlight (AM1.5G) offers 59.9 mA/cm² above the band gap of 0.71 eV, of which a film 500 nm thick on a mirror, with no reflection at its front, absorbs 54.8. With only the radiative loss of a perfect absorber with that gap, the film's efficiency would be 21.9%.", "The shift exceeds the gap that it corrects, so the strength of the absorption near the edge is uncertain. In a magnet one shift for all transitions is crude, and those within an ion's own shell, which colour many such crystals, are missing. Its magnetic order, with its orbitals, has less symmetry than the given structure, and so adds to any difference between polarisations. Domains, or warmth, would average that part out.", "The order of its spins splits polarisations that the given structure makes alike, so the spread of the onsets is unsure, and the birefringence may owe something to that order.", "The remaining notes are on the crystal's structure and ground state.", "In its magnetic order, a distortion strains the crystal by up to 0.8% and shifts atoms by up to 0.06 Å, which is averaged out in the structure that is given.", "Calculated moments can open a gap as narrow as this crystal's in one that is really a metal, as r²SCAN's do in TaSe₂, though a real gap may also be wider."]}, "run_times": {"this_property": ["HSE06 single point with band energies, 3 runs (30 atoms, 3×3×3 k-mesh, bands at 7 k-points, spin-polarised): 1.7 to 2.1 min each on 32 vCPUs (AMD EPYC), summing to 5.8 min.", "PBEsol+U single point, 2 runs (30 atoms, 8 k-points, spin-polarised): 17 to 25 s each on 4 vCPUs (AMD EPYC).", "PBEsol+U search for the lowest filling of the orbitals (30 atoms, 8 k-points, spin-polarised, light settings): 5.9 min on 4 vCPUs (AMD EPYC).", "r²SCAN single point with independent-particle optics (30 atoms, 210 k-points, 105-point k-mesh for the optics, 325 bands, k·p interpolation between the k-points, spin-polarised): 7.8 min on 16 vCPUs (AMD EPYC).", "r²SCAN single point with independent-particle optics (30 atoms, 210 k-points, 1 k-point for the optics, 106 empty bands, spin-polarised): 4.8 min on 16 vCPUs (AMD EPYC).", "Together these used 6.9 vCPU-hours."]}}